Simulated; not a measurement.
{"formula": "PdSe6I2", "space_group": "P-1", "property": "electric field gradients and quadrupole couplings", "method": {"name": "r²SCAN+rVV10", "program": "dft", "known_error": "In our tests on 74 crystals, 83 quadrupole couplings of various elements lay typically 10% from the measured ones, and within 25% four times in five, though small ones can be far off."}, "notes": ["The gradients are for atoms at rest. Vzz is the tensor's principal value of largest size. A coupling is the size of eQVzz/h, for the isotope's tabulated quadrupole moment Q (Stone, IAEA, INDC(NDS)-0833, 2021). A site's number counts its element's sites in the structure's order.", "Spin–orbit coupling is left out, which can move the gradients at and beside I. In our tests it moved some heavy elements' by next to nothing, and Bi's in Bi₂Se₃ by over half."], "caution": "The crystal's structure or ground state is in some doubt; see the notes after the results.", "values": {"sites": {"Pd": {"Vzz_1e21_V_per_m2": null}, "Se1": {"Vzz_1e21_V_per_m2": -63.5, "asymmetry": 0.28}, "Se2": {"Vzz_1e21_V_per_m2": -36.0, "asymmetry": 0.39}, "Se3": {"Vzz_1e21_V_per_m2": -64.2, "asymmetry": 0.26}, "I": {"Vzz_1e21_V_per_m2": 49.7, "asymmetry": 0.1, "Vzz_axis": "towards a neighbouring Pd", "isotope": "127I", "quadrupole_coupling_size_MHz": 827, "highest_NQR_line_MHz": 248}}}, "structure": {"cell": {"a": 4.477, "b": 7.734, "c": 8.305, "alpha": 65.01, "beta": 87.17, "gamma": 81.61}, "sites": [["Pd", "1a", 0, 0, 0], ["Se", "2i", 0.0757, 0.5177, 0.7504], ["Se", "2i", 0.1497, 0.7325, 0.2828], ["Se", "2i", 0.1629, 0.2184, 0.4928], ["I", "2i", 0.4202, 0.8199, 0.8689]], "relaxed_in": "r²SCAN+rVV10", "starting_structure": "a calculated one, made by putting other elements into a structure from the Materials Project or the Crystallography Open Database and relaxing it with the learned potential PET-OMat"}, "ground_state": {"method": "r²SCAN+rVV10", "program": "dft", "energy_above_hull_meV_per_atom": 3, "magnetic_order": "none"}, "notes_on_the_results": {"notes": ["In 10²¹ V/m², Vzz comes out as −12.8 (asymmetry 0.17) at Pd. That isn't given as a value, since it's what is left of large parts that cancel, on which our codes have disagreed.", "By Löwdin's projections, I's p orbital along the axis of Vzz holds 1.54 electrons, and the two across it 1.86 each on average. These counts move charge from anions to cations, so they compare only between sites with like neighbours, and to about 0.03 electron. In our tests such counts followed large changes of a gradient, but not always those of about 10%.", "The remaining notes are on the crystal's structure and ground state.", "Only estimates put some other structures of this formula higher, so one may still be lower. They rest partly on a stored DFT result in the DFT code's r²SCAN, shifted by a fit to the scale of the DFT code's r²SCAN+rVV10, and partly on a structure that a learned potential relaxed, and DFT didn't.", "In our tests on compounds of Rh, Ir, Pd, Pt or Au with oxygen or a halogen, so narrow a gap in r²SCAN+rVV10 was typically 45 to 65% narrower than HSE06's, which may itself be too wide."]}, "run_times": {"this_property": ["r²SCAN+rVV10 single point with electric field gradients (9 atoms, 168 k-points): 21 s on 16 vCPUs (Intel Xeon).", "r²SCAN+rVV10 single point (9 atoms, 168 k-points): 27 s on 16 vCPUs (Intel Xeon).", "Together these used 13 vCPU-minutes."]}}